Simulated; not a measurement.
{"formula": "TlAg2MoCl8", "space_group": "P-1", "property": "magnetic ground state among collinear orders", "method": {"name": "r²SCAN+U+rVV10 (U = 2.7 eV on Mo)", "program": "dft", "known_error": "On oxides and halides with a U in our tests, it told rightly whether a magnet has a net moment or is an antiferromagnet in 158 of 184, missed measured ordered moments by 0.3 μB on average, and gave an order to 10 of 11 that really have none. Its competing phases and elements may have used any of our builds. Put on one zero, their energies agreed within 0.13 meV per atom in nine of ten, but about one magnetic run in fifty ended in another state."}, "notes": ["The moments are spins alone, and a site's is that within a sphere whose radius is about 0.4 of its atom's shortest bond. That holds only a third to three quarters of a 4d or 5d ion's spin.", "The values with spin–orbit coupling rest on a further run, with no atom moved and the spins started along c. All the others leave it out."], "caution": "Some of these results are doubtful; see the notes after them.", "values": {"magnetic_order": "antiferromagnetic", "kind_of_order_is_decided_in_this_method": true, "net_moment_μB_per_formula_unit": 0.0, "site_moments_μB": {"Mo": [2.12, -2.12]}, "with_spin_orbit": {"sizes_of_spin_moments_μB": {"Mo": 2.12}}, "without_it_on_the_same_k_points": {"sizes_of_spin_moments_μB": {"Mo": 2.12}}, "list_of_orders": [{"order": "the ground state's order (spins opposed in none of the Mo–Mo pairs at 6.13 Å, all at 6.78 Å and all at 7.68 Å)", "energy_meV_per_magnetic_atom": -3.0}, {"order": "spins opposed in all of the Mo–Mo pairs at 6.13 Å, all at 6.78 Å and all at 7.68 Å", "energy_meV_per_magnetic_atom": -2.9}, {"order": "spins opposed in none of the Mo–Mo pairs at 6.13 Å, all at 6.78 Å and none at 7.68 Å", "energy_meV_per_magnetic_atom": -1.7}, {"order": "spins opposed in none of the Mo–Mo pairs at 6.13 Å, none at 6.78 Å and all at 7.68 Å", "energy_meV_per_magnetic_atom": -1.6}, {"order": "parallel spins", "energy_meV_per_magnetic_atom": 0}]}, "structure": {"cell": {"a": 6.783, "b": 6.128, "c": 7.682, "alpha": 71.43, "beta": 89.88, "gamma": 78.53}, "sites": [["Tl", "1a", 0, 0, 0], ["Ag", "2i", 0.4974, 0.0093, 0.2555], ["Mo", "1b", 0, 0, 0.5], ["Cl", "2i", 0.0978, 0.2559, 0.2041], ["Cl", "2i", 0.1044, 0.2468, 0.6695], ["Cl", "2i", 0.3418, 0.7524, 0.5594], ["Cl", "2i", 0.353, 0.7575, 0.0636]], "relaxed_in": "r²SCAN+U+rVV10 (U = 2.7 eV on Mo)", "starting_structure": "a calculated one from the Alexandria database"}, "ground_state": {"method": "r²SCAN+U+rVV10", "program": "dft", "energy_above_hull_meV_per_atom": 18}, "notes_on_the_results": {"notes": ["By their coarse meshes of k-points, the list's energies can be several meV off.", "The crystal's relaxation moved far from the starting structure.", "Spins are parallel out to 6.13 Å, and opposed in all of the Mo–Mo pairs at 6.78 Å and in all at 7.68 Å. The spins form alternating (1 0 −1) layers, 5.1 Å apart. With its spins parallel, the net moment is 3.00 μB per formula unit, which counts the spin outside the spheres too.", "This is the lowest state found from 13 collinear starts. The list's distances and energies, per Mo, are from rougher runs with fewer k-points, on the structure relaxed from parallel spins. With the full k-points, and relaxed only where that promised a gain, this state lies 3.0 meV per Mo below parallel spins. Relaxing this order promised next to no gain, so its structure is the one to which the parallel start relaxed. The list leaves out further states, from −1.1 up.", "The gap in r²SCAN+U+rVV10 may be too narrow, but a U on Mo or W can also open a gap in a crystal that is really a metal."]}}